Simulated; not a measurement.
{"formula": "Y3Ru", "space_group": "Cmcm", "property": "plasma frequency and Fermi velocity", "method": {"name": "r²SCAN", "program": "The DFT code and BoltzTraP2 26.3.1", "known_error": "In our tests on 28 metals, its plasma frequencies missed the measured ones by 13% in the median and were mostly too high, most of all in the magnets Fe and FeSn, at 1.7 and 2.6 times the measured."}, "notes": ["BoltzTraP2 interpolated the bands from 1122 irreducible k-points. The sums over the Fermi surface are at 300 K, without spin–orbit coupling. The plasma frequency is Drude's, unscreened. All electrons are taken to have one mean free path λ, which isn't calculated. Correlations that make electrons heavier are left out."], "caution": "The crystal's structure or ground state is in some doubt; see the notes after the results.", "values": {"plasma_frequency_eV": 2.61, "rms_fermi_velocity_1e5_m_per_s": 2.68, "resistivity_times_mean_free_path_1e-16_ohm_m2": 20.8, "lowest_plasma_frequency_eV": 2.06, "highest_plasma_frequency_eV": 3.11, "resistivity_times_mean_free_path_along_best_axis_1e-16_ohm_m2": 14.7, "resistivity_times_mean_free_path_along_worst_axis_1e-16_ohm_m2": 32.3}, "structure": {"cell": {"a": 3.927, "b": 11.978, "c": 9.16}, "sites": [["Y", "4c", 0, 0.0791, 0.25], ["Y", "8f", 0, 0.357, 0.0686], ["Ru", "4c", 0, 0.7424, 0.25]], "relaxed_in": "r²SCAN", "starting_structure": "a calculated one from the Alexandria database"}, "ground_state": {"method": "r²SCAN", "program": "dft", "energy_above_hull_meV_per_atom": 26, "magnetic_order": "none"}, "notes_on_the_results": {"notes": ["The plasma frequency is 3.11 eV along a, 2.56 along c and 2.06 along b, with a root mean square of 2.61. On their own k-mesh, these sums have 0.98 states per eV and atom at the Fermi level.", "The resistivity times λ is 14.7 × 10⁻¹⁶ Ω m² along a, 22.0 along c and 32.3 along b, with a harmonic mean of 20.8.", "The remaining notes are on the crystal's structure and ground state.", "The crystal lies 26 meV per atom above another structure of this formula, one from the Materials Project in space group Pnma."]}, "run_times": {"this_property": ["r²SCAN single point with band energies (8 atoms, 240 k-points, bands at 81 k-points): 32 s on 4 vCPUs (Intel Xeon).", "r²SCAN single point with band energies, 6 runs (8 atoms, 240 k-points): from 7 s (bands at 171 k-points) to 13 s (bands at 1,122 k-points) on 16 vCPUs (AMD EPYC), summing to 54 s.", "BoltzTraP2, band interpolation and Boltzmann transport, 4 runs (8 atoms, 7 bands): from 2 s (81 irreducible k-points) to 6 s (1,122 irreducible k-points) on 4 vCPUs (Intel Xeon), summing to 13 s.", "Together these used 17 vCPU-minutes."]}}